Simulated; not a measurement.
{"formula": "V4SnGeN2", "space_group": "P-6m2", "property": "optical response and colour of a metal", "method": {"name": "r²SCAN", "program": "dft", "known_error": "In our tests on 21 metals, its reflectance near 633 nm missed the measured one by 4 percentage points in the median, but by 19 to 28 in copper, TiN and AuAl₂, and in an earlier test by 38 in VN."}, "notes": ["The spectrum is that of independent particles, without local fields or spin–orbit coupling. The free electrons' damping isn't calculated, but taken as 0.1 eV. The transitions between bands are smeared by 0.1 eV, and their lifetimes, which would smooth peaks and dips, are left out.", "A reflectance is a flat surface's at normal incidence, and the colour is that of its mirror reflection in daylight. They and ε are means over polarisations. The film is free-standing and has that mean ε, and the sunlight is AM1.5G. The sphere is far smaller than the wavelength, and a value for a range is a mean over photon energy.", "These are the figures of the magnetic order that is given, and can change much with that order. The plasma energy and colour can be far off if the moments are false.", "The lowest plasmon is taken as the first energy at which ε₁ rises through zero with an ε₂ under 2, or under 5 if that zero is sharp. The strongest peak of energy loss can lie far higher. Over 8 eV ε₁ often grazes zero, so the plasmon can be many eV wide, and another zero could have counted. Its energy hasn't been tested against measurement.", "The remaining notes are on the crystal's structure and ground state.", "r²SCAN can give a metal moments that are too large, or that the real one lacks, and can choose the wrong order."], "values": {"unscreened_plasma_energy_of_free_electrons_eV": 3.31, "least_unscreened_plasma_energy_over_polarisations_eV": 1.91, "polarisation_of_plasmon_and_onset": "across c", "lowest_plasmon_eV": 16.6, "interband_onset_eV": null, "reflectance_percent": {"450 nm": 45, "550 nm": 48, "633 nm": 52, "650 nm": 55}, "permittivity_at_633_nm": {"ε1": -1.2, "ε2": 16}, "interband_ε2": {"0.5 eV": 32, "0.75 eV": 49, "1 eV": 50, "1.25 eV": 31, "1.5 eV": 25, "2 eV": 16, "3 eV": 14, "5 eV": 10}, "plasmonic_quality_−ε1/ε2_at_633_nm": 0.07, "colour_CIELAB": {"L*": 75, "a*": 0, "b*": 4, "C*": 4}, "sunlight_absorbed_by_an_opaque_piece_percent": 44, "daylight_through_a_10_nm_film_percent": 27, "width_of_hyperbolic_range_eV": 0.0, "absorption_of_a_small_sphere_in_water_um2_per_um3": {"400 to 700 nm": 15, "700 to 1350 nm": 4.8}, "mean_interband_ε2_from_800_to_2500_nm": 39}, "structure": {"cell": {"a": 3.071, "c": 12.547}, "sites": [["V", "2g", 0, 0, 0.3404], ["V", "2h", "1/3", "2/3", 0.1803], ["Sn", "1a", 0, 0, 0], ["Ge", "1d", "1/3", "2/3", 0.5], ["N", "2i", "2/3", "1/3", 0.2595]], "relaxed_in": "r²SCAN", "starting_structure": "a calculated one from the Open Quantum Materials Database"}, "ground_state": {"method": "r²SCAN", "program": "dft", "energy_above_hull_meV_per_atom": 105, "magnetic_order": "ferrimagnetic"}, "notes_on_the_results": {"notes": ["The free electrons' plasma energy is 3.31 eV (3.8 across c and 1.9 along c). The plasmon is given for light polarised across c, where the crystal conducts best. That polarisation's ε₁ first rises through zero at 0.62 eV, but with an ε₂ of 46 that is too damped to count as a plasmon. The lowest zero that is sharp, or has little loss, is the plasmon at 16.60 eV.", "Up to 8 eV, the mean ε₂ of the transitions between bands has a local peak of 53 at 0.9 eV. For light polarised across c, the ε₂ of the transitions between bands is already over 1 at 0.3 eV, the lowest energy that is looked at, so no onset is given. A clear window, in which it stays under 1 just above the plasmon, is looked for only where the plasmon lies under 5 eV.", "At 633 nm, by axis, ε is −2.2 + 15i across c and 0.78 + 18i along c.", "The absorption of a small sphere of it in water has no strong, clear peak between 0.5 and 5 eV, but rises to 50 μm² per μm³ by 5 eV. The sphere's plasmon needs ε₁ near −3.5 and a small ε₂.", "From 3.92 eV to 5.37 eV, ε₁ is negative for one polarisation and positive for another, and that is the widest of several such stretches. But to count as hyperbolic it has to be larger in size than ε₂ in both, and no such range is 0.05 eV wide. Within that stretch it comes nearest at 4.76 eV, where ε is −4.1 + 12i across c and 2.9 + 12i along c."]}, "run_times": {"this_property": ["r²SCAN single point with independent-particle optics (8 atoms, 1,024 k-points, 100 bands, k·p interpolation between the k-points, spin-polarised): 6.9 min on 4 vCPUs (Intel Xeon)."]}}